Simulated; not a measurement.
{"formula": "LaPd2GeSb", "space_group": "P4/nmm", "property": "relaxed structure and formation energy", "method": {"name": "r²SCAN", "program": "dft", "known_error": "On compounds other than oxides and halides in our tests, it missed measured formation enthalpies by 0.06 eV per atom and volumes by 1.6% on average. Its competing phases and elements may have used any of our builds. Put on one zero, their energies agreed within 0.13 meV per atom in nine of ten, but about one magnetic run in fifty ended in another state."}, "notes": ["A learned potential took the relaxation's first steps, and DFT finished it. No distortion of lower symmetry was looked for, except any that an order of spins or orbitals brings, so the crystal may be unstable against one.", "The values with spin–orbit coupling rest on a further run, with no atom moved. All the others leave it out.", "The hull is built from a list of measured and predicted phases of these elements, in the same method. Most of those were relaxed by a learned potential and then loosely by DFT, which in a few left the potential's cell as it was.", "In our tests the cohesive energies of 22 transition metals missed by 0.4 eV per atom on average, and a compound carries its elements' errors in proportion.", "The states at the Fermi level are averaged over about 0.1 eV.", "A label such as Pd1 counts that element's sites, in the structure's order.", "Our list of phases has no other structure of this formula, so none was compared."], "structure": {"origin_choice": 2, "cell": {"a": 4.5, "c": 10.417}, "sites": [["La", "2c", 0.25, 0.25, 0.2623], ["Pd", "2a", 0.75, 0.25, 0], ["Pd", "2c", 0.25, 0.25, 0.6085], ["Ge", "2b", 0.75, 0.25, 0.5], ["Sb", "2c", 0.25, 0.25, 0.8608]], "relaxed_in": "r²SCAN", "before_relaxation": {"source": "a calculated one from the Open Quantum Materials Database", "space_group": "P4/nmm", "origin_choice": 2, "cell": {"a": 4.523, "c": 10.488}, "sites": [["La", "2c", 0.25, 0.25, 0.2606], ["Pd", "2a", 0.75, 0.25, 0], ["Pd", "2c", 0.25, 0.25, 0.6103], ["Ge", "2b", 0.75, 0.25, 0.5], ["Sb", "2c", 0.25, 0.25, 0.8607]]}}, "values": {"formation_energy_eV_per_atom": -0.956, "energy_above_hull_meV_per_atom": 0, "cohesive_energy_eV_per_atom": 4.67, "band_gap_eV": 0.0, "states_at_fermi_level_per_eV_per_atom": 0.38, "unenhanced_sommerfeld_coefficient_mJ_per_K2_per_mol_of_atoms": 0.9, "density_g_per_cm3": 8.6, "volume_Å3_per_atom": 21.1, "magnetic_order": "none", "formation_energy_with_spin_orbit_eV_per_atom": -0.952, "band_gap_with_spin_orbit_eV": 0.0, "states_at_fermi_level_with_spin_orbit_per_eV_per_atom": 0.38, "dimensions_of_bonding": 3, "is_polar": false, "nearest_neighbours_Å": {"Pd–Ge": 2.52, "Pd–Sb": 2.63, "La–Ge": 3.35}, "neighbours": {"La": "4 Ge at 3.35 Å, 4 Sb at 3.43 Å and 9 Pd (4 at 3.46, 4 at 3.54 and 1 at 3.61 Å)", "Pd1": "4 Sb at 2.68 Å, 4 Pd at 3.18 Å and 4 La at 3.54 Å", "Pd2": "4 Ge at 2.52 Å, 1 Sb at 2.63 Å and 5 La (4 at 3.46 and 1 at 3.61 Å)", "Ge": "4 Pd at 2.52 Å, 4 Ge at 3.18 Å and 4 La at 3.35 Å", "Sb": "5 Pd (1 at 2.63 and 4 at 2.68 Å) and 4 La at 3.43 Å"}, "lowest_mixture_of_other_formulas": [{"formula": "LaPdSb", "space_group": "P6_3/mmc", "share_of_atoms": 0.6, "formation_energy_eV_per_atom": -1.268, "structure_is_from": "the Materials Project"}, {"formula": "PdGe", "space_group": "Pnma", "share_of_atoms": 0.4, "formation_energy_eV_per_atom": -0.418, "structure_is_from": "the Materials Project"}], "energy_above_that_mixture_meV_per_atom": -28}, "notes_on_the_results": {"notes": ["The formation energy is relative to double hcp La, fcc Pd (ferromagnetic in r²SCAN, unlike the real metal; the moments lower that metal by about 10 meV per Pd atom), diamond Ge and rhombohedral Sb.", "The relaxed crystal is itself among the listed phases, one from OQMD.", "No lower state came from starting with parallel or opposed spins."]}, "run_times": {"relaxation_and_ground_state": ["The learned potential PET-MAD, first guess at the structure, which DFT may not use (10 atoms): 14 s on 4 vCPUs (AMD EPYC).", "r²SCAN single point, 9 runs: from 9 s to 33 s (both of those: 10 atoms, 144 k-points, spin-polarised, light settings) on 4 vCPUs, summing to 2.8 min.", "r²SCAN single point, 2 runs (10 atoms): 7 s (144 k-points, spin-polarised, light settings) and 9 s (432 k-points) on 16 vCPUs (AMD EPYC).", "r²SCAN relaxation (10 atoms, 192 k-points, 5 steps): 12 s on 16 vCPUs (AMD EPYC).", "r²SCAN single point with band energies (10 atoms, 216 k-points, bands at 121 k-points): 22 s on 16 vCPUs (Intel Xeon).", "r²SCAN single point with density of states (10 atoms, 147 k-points, 1,176-point k-mesh for the density of states): 12 s on 4 vCPUs (AMD EPYC 9R45).", "r²SCAN+SOC single point with density of states (10 atoms, 147 k-points, 1,176-point k-mesh for the density of states): 59 s on 4 vCPUs (Intel Xeon 6975P-C).", "Together these used 30 vCPU-minutes."]}}